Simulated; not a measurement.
{"formula": "BaTi2O5", "space_group": "Pnma", "property": "surface energy and band edges", "of": {"face": "(1 0 0)", "termination": "Ba, with O at 0.41 Å and O at 1.54 Å beneath it as cut"}, "method": {"name": "r²SCAN on a slab, with HSE06 for the band edges that are marked so", "program": "dft", "known_error": "In our tests on ten faces, ionisation energies were on average 0.4 eV off in HSE06 and 0.8 in r²SCAN, and up to 1.1 and 1.7 too low (MgO), and seven faces' affinities 0.3 and 0.4 eV off on average, and up to 0.9 and 1.2; the surface energy is untested."}, "notes": ["The band edges are the crystal's own, and leave out the face's states in the gap.", "The cut isn't flat, but goes round some atoms.", "The cut breaks 23.4 Ba–O (2.77 to 3.07 Å) and 4.7 Ti–O (2.35 Å) bonds per nm², for the two new faces together.", "The slab is bare and stoichiometric. A learned potential (PET-OMat) chose its cut and starting positions, from which r²SCAN relaxed it, with its middle held. A reconstruction may have been missed.", "The remaining notes are on the crystal's structure and ground state.", "In a wide-gap oxide of Ti, V, Nb, Ta, Mo or W, the gap in r²SCAN is typically 0 to 15% below the measured edge of absorption, by our tests."], "values": {"surface_energy_J_per_m2": 0.8, "ionisation_energy_eV": 4.95, "electron_affinity_eV": 1.65, "ionisation_energy_hse06_eV": 5.68, "electron_affinity_hse06_eV": 1.14, "gap_at_face_eV": 3.17, "filled_surface_states_above_valence_top_eV": 0.13, "tensile_surface_stress_averaged_over_directions_N_per_m": -0.3, "outer_atoms_move_out_from_slab_middle_A": {"Ba": -0.53}}, "structure": {"cell": {"a": 10.304, "b": 3.919, "c": 10.913}, "sites": [["Ba", "4c", 0.05, 0.25, 0.177], ["Ti", "4c", 0.1468, 0.25, 0.5923], ["Ti", "4c", 0.2662, 0.25, 0.8974], ["O", "4c", 0.0996, 0.25, 0.9246], ["O", "4c", 0.1992, 0.25, 0.417], ["O", "4c", 0.2654, 0.25, 0.7201], ["O", "4c", 0.3258, 0.25, 0.0694], ["O", "4c", 0.4893, 0.25, 0.8508]], "relaxed_in": "r²SCAN", "starting_structure": "a calculated one from the Materials Project", "slab": {"atoms": 64, "thickness_A": 20.6, "surface_cell": {"a": 3.92, "b": 10.91, "gamma": 90.0}}}, "ground_state": {"method": "r²SCAN", "program": "dft", "energy_above_hull_meV_per_atom": 1, "magnetic_order": "none"}, "run_times": {"this_property": ["The learned potential PET-OMat, first guess at the structure, which DFT may not use (32 atoms): 28 s on 4 vCPUs (Intel Xeon).", "The learned potential PET-OMat, screening and relaxations of candidate slabs, 5 runs: from 81 s (at most 128 atoms, 1 face) to 12 min (at most 128 atoms, 12 faces) on 16 vCPUs (AMD EPYC), summing to 21 min.", "r²SCAN relaxation in a fixed cell, 6 runs (cell with vacuum): from 19 s (32 atoms, 10 k-points, 8 steps) to 2.0 min (160 atoms, 4 k-points, 7 steps) on 16 vCPUs (AMD EPYC), summing to 4.9 min.", "r²SCAN single point, 7 runs (32 atoms): from 18 s (28 k-points) to 36 s (12 k-points, cell with vacuum) on 4 vCPUs (AMD EPYC), summing to 2.8 min.", "r²SCAN single point, 5 runs (cell with vacuum): from 28 s (64 atoms, 12 k-points) to 66 s (160 atoms, 4 k-points) on 16 vCPUs (AMD EPYC), summing to 3.1 min.", "r²SCAN single point with band energies, 3 runs (cell with vacuum): from 43 s (64 atoms, 12 k-points, bands at 21 k-points) to 2.1 min (160 atoms, 4 k-points, bands at 12 k-points) on 16 vCPUs (AMD EPYC), summing to 3.8 min.", "r²SCAN single point with band energies, 2 runs (32 atoms, bands at 1 k-point): 11 s (12 k-points) and 16 s (24 k-points) on 4 vCPUs (AMD EPYC).", "HSE06 single point with band energies (32 atoms, 12 k-points, bands at 1 k-point): 24 s on 16 vCPUs (AMD EPYC).", "HSE06 single point, 2 runs (32 atoms, 8 k-points, cell with vacuum): 6.2 to 6.7 min each on 16 vCPUs (AMD EPYC).", "HSE06 single point (96 atoms, 4 k-points, cell with vacuum): 40 min on 32 vCPUs (AMD EPYC).", "Together these used 34 vCPU-hours.", "These runs were for 3 cuts of its faces together."]}}